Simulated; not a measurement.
{"formula": "Fr2TlYCl6", "space_group": "Fm-3m", "property": "spin–orbit splittings at the band edges", "method": {"name": "r²SCAN with spin–orbit coupling", "program": "dft", "known_error": "In our tests on 11 semiconductors with no atom heavier than tellurium, r²SCAN's split-off energies were typically 5% under the measured ones (in Carrier and Wei, arXiv:cond-mat/0403409), while its gaps are usually too narrow, and its spin splittings have had only one test against measurement (Sakano et al., arXiv:1205.3005)."}, "notes": ["The bands, and so the gap, were made self-consistent with spin–orbit coupling, with no atom moved.", "The crystal has an inversion, which with time reversal keeps every level twofold, so no band's spins are split.", "The remaining notes are on the crystal's structure and ground state.", "Nearly all the compounds of Fr from which the hull is built are copies of like elements' compounds, so a missing competing phase is likelier than usual.", "The gap of a halide in r²SCAN+rVV10 is typically 25 to 35% too narrow, by our tests.", "With spin–orbit coupling a gap in r²SCAN+rVV10 is usually too narrow, so it needn't be nearer the real one than the gap without."], "values": {"r²SCAN_gap_without_the_coupling_eV": 4.47, "r²SCAN_gap_with_the_coupling_eV": 4.21, "valence_top_at": "L", "conduction_bottom_at": "L", "valence_spin_splitting_meV": 0, "valence_spin_splitting_coefficient_α_eV_Å": 0, "conduction_spin_splitting_meV": 0, "conduction_spin_splitting_coefficient_α_eV_Å": 0}, "structure": {"cell": {"a": 11.263}, "sites": [["Fr", "8c", 0.25, 0.25, 0.25], ["Tl", "4a", 0, 0, 0], ["Y", "4b", 0.5, 0.5, 0.5], ["Cl", "24e", 0.2678, 0, 0]], "relaxed_in": "r²SCAN+rVV10", "starting_structure": "a guess, made by putting other elements into another crystal's structure, with its cell estimated from like compounds, by learned potentials and a fit to DFT's volumes"}, "ground_state": {"method": "r²SCAN+rVV10", "program": "dft", "energy_above_hull_meV_per_atom": 19, "magnetic_order": "none"}, "notes_on_the_results": {"notes": ["Without the coupling, the conduction edge at L has three levels within 263 meV. With it, the second pair of levels there lies 457 meV higher than the first, and the third 552 meV higher. The closest fit to one threefold level has a split-off energy of 443 meV. That doesn't count as a value, since without the coupling another level lies 842 meV higher, and the coupling here may be strong enough to mingle the two.", "Without the coupling, the valence edge isn't a threefold level that lies clear of the other bands, so it gets no split-off energy."]}, "run_times": {"this_property": ["r²SCAN single point, 2 runs (10 atoms): 6 s (3×3×3 k-mesh) and 16 s (5×5×5 k-mesh) on 4 vCPUs (Intel Xeon).", "r²SCAN single point with band energies, 2 runs (10 atoms, 3×3×3 k-mesh): 12 s (bands at 3 k-points) and 25 s (bands at 21 k-points) on 4 vCPUs (Intel Xeon).", "r²SCAN+SOC single point with band energies (10 atoms, 3×3×3 k-mesh, with a search for the band edges over many further k-points): 80 s on 16 vCPUs (Intel Xeon).", "Together these used 25 vCPU-minutes."]}}